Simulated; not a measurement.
{"formula": "LiEu2(CN2)Br3", "space_group": "Fd-3m", "property": "electric field gradients and quadrupole couplings", "method": {"name": "r²SCAN", "program": "dft", "known_error": "In our tests on 74 crystals, none a known magnet or with a U, 83 quadrupole couplings lay typically 10% from the measured ones, but small ones can be far off, and in four salts with nearly degenerate d orbitals Fe's Mössbauer splittings were mostly 1.6 to 3 times too large."}, "notes": ["The gradients are for atoms at rest. Vzz is the tensor's principal value of largest size. A coupling is the size of eQVzz/h, for the isotope's tabulated quadrupole moment Q (Stone, IAEA, INDC(NDS)-0833, 2021).", "Spin–orbit coupling is left out, which can move the gradients at and beside Eu. In our tests it moved some heavy elements' by next to nothing, and Bi's in Bi₂Se₃ by over half.", "We haven't compared a gradient at Eu with measurement, so the known error doesn't cover it.", "The gradients are those of the magnetic state, whose order, uneven filling of the orbitals or slight distortion can give a site a gradient or an asymmetry that the structure's symmetry forbids. Where it makes a site's atoms differ, the largest is given. An NQR line leaves out the hyperfine field of that order, which would split it.", "The remaining notes are on the crystal's structure and ground state.", "r²SCAN can make the volume of a compound of divalent Eu 5% too small.", "r²SCAN puts europium's filled 4f states too high, so the real gap may be much wider than r²SCAN's.", "r²SCAN can choose the wrong magnetic order, or give one to a crystal that really has none."], "values": {"sites": {"Li": {"Vzz_1e21_V_per_m2": 0.0}, "Eu": {"Vzz_1e21_V_per_m2": -12.2, "asymmetry": 0.0, "isotope": "151Eu", "quadrupole_coupling_size_MHz": 266, "highest_NQR_line_MHz": 79.8}, "C": {"Vzz_1e21_V_per_m2": -4.16, "asymmetry": 0.0}, "N": {"Vzz_1e21_V_per_m2": 1.16, "asymmetry": 0.0, "isotope": "14N", "quadrupole_coupling_size_MHz": 0.571, "highest_NQR_line_MHz": 0.429}, "Br": {"Vzz_1e21_V_per_m2": -3.12, "asymmetry": 0.11, "Vzz_axis": "along ⟨100⟩", "isotope": "79Br", "quadrupole_coupling_size_MHz": 23.3, "highest_NQR_line_MHz": 11.7}}}, "structure": {"origin_choice": 2, "cell": {"a": 14.504}, "sites": [["Li", "16c", 0, 0, 0], ["Eu", "32e", 0.2781, 0.2781, 0.2781], ["C", "16d", 0.5, 0.5, 0.5], ["N", "32e", 0.4512, 0.4512, 0.4512], ["Br", "48f", 0.3224, 0.125, 0.125]], "relaxed_in": "r²SCAN", "starting_structure": "a calculated one from the Materials Project"}, "ground_state": {"method": "r²SCAN", "program": "dft", "energy_above_hull_meV_per_atom": 0, "magnetic_order": "ferromagnetic"}, "notes_on_the_results": {"notes": ["Among the atoms of Br, Vzz lies along 3 different directions.", "By Löwdin's projections, Br's p orbital along the axis of Vzz holds 1.85 electrons, and the two across it 1.83 each on average. These counts move charge from anions to cations, so they compare only between sites with like neighbours, and to about 0.03 electron. In our tests an imbalance of under 0.2 electron followed the gradient poorly.", "At Li, Vzz is under 0.005 in size, and is counted as zero."]}, "run_times": {"this_property": ["r²SCAN single point with electric field gradients (36 atoms, 4×4×4 k-mesh, spin-polarised): 40 s on 16 vCPUs (AMD EPYC).", "r²SCAN single point (36 atoms, 4×4×4 k-mesh, spin-polarised): 66 s on 16 vCPUs (AMD EPYC).", "Together these used 28 vCPU-minutes."]}}